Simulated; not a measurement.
{"formula": "TlSeS", "space_group": "C2", "property": "refractive index and optical absorption", "method": {"name": "r²SCAN+rVV10 by independent particles, moved to HSE06's gap, without excitons, local fields, phonons or spin–orbit coupling", "program": "dft", "known_error": "In our tests on 54 crystals with direct gaps over 1.2 eV, it missed the refractive index measured below the gap by 3% on average, while Abbe numbers were about a quarter too high, and absorption near the edge was often only half the measured."}, "notes": ["Local fields, which are strong in a molecule or a molecular ion, would lower the index most along its bonds, and can halve the birefringence. If p, d or f levels of Tl form a band edge, spin–orbit coupling mixes them, which can brighten a weak or forbidden transition, though not one that parity forbids, and can shrink the spread between polarisations.", "The onsets share the error of HSE06's gap. In our tests on 56 compounds of Tl, Pb or Bi, HSE06 without spin–orbit coupling missed the measured gap by 0.5 eV on average, and was usually too wide.", "Coordinates of k are in the reciprocal axes of the conventional cell.", "The remaining notes are on the crystal's structure and ground state.", "Without spin–orbit coupling, a narrow gap in r²SCAN+rVV10 of a compound of Sb, Te, Hg or Tl can be too wide as well as too narrow.", "With spin–orbit coupling a gap in r²SCAN+rVV10 is usually too narrow, so it needn't be nearer the real one than the gap without."], "caution": "Some of these results are doubtful; see the notes after them.", "values": {"refractive_index_at_long_wavelengths": 3.13, "electronic_permittivity": 9.82, "refractive_index_at_589_nm": 4.04, "refractive_index_at_589_nm_by_polarisation": {"perpendicular to the ab plane": 3.61, "along b": 4.13, "along a": 4.35}, "birefringence_at_long_wavelengths": 0.393, "birefringence_at_589_nm": 0.742, "abbe_number": null, "onset_of_direct_absorption_at_1_per_μm_eV": 1.81, "onset_above_band_gap_eV": 0.39, "onset_of_direct_absorption_at_10_per_μm_eV": 2.15, "direct_absorption_at_589_nm_per_μm": 7.5, "efficiency_of_an_ideal_solar_cell_0.5_μm_thick_by_direct_absorption_percent": 20.7}, "structure": {"cell": {"a": 9.474, "b": 7.716, "c": 5.224, "beta": 122.55}, "sites": [["Tl", "4c", 0.1347, 0, 0.3782], ["Se", "4c", 0.225, 0.2662, 0.9758], ["S", "4c", 0.0319, 0.4798, 0.8396]], "relaxed_in": "r²SCAN+rVV10", "starting_structure": "a calculated one from the Alexandria database"}, "ground_state": {"method": "r²SCAN+rVV10", "program": "dft", "energy_above_hull_meV_per_atom": 40, "magnetic_order": "none"}, "notes_on_the_results": {"notes": ["Every transition is moved up by 0.38 eV, which makes the least direct gap 1.67 eV, as in HSE06. The band gap in HSE06 is 1.41 eV, and without phonons nothing is absorbed between the two.", "The transition across r²SCAN+rVV10's least direct gap, at a point near k = (0.85, 0, −0.55), is weak: its Kane energy 2|p|²/m is 0.35 eV, as a mean over polarisations. The first transition at that point whose mean Kane energy is 1 eV or more lies 0.65 eV higher.", "Some polarisation reaches 1 per μm at 1.77 eV, and at 1.98 eV all of them do, a spread of 0.21 eV. The first polarisation lies at 16° from c and the last at 24° from c, 40° apart.", "Up to 9 eV, the mean ε₂, smoothed by 0.1 eV, has a peak of 14 at 3.9 eV.", "Light of 589 nm lies above the direct gap, so the index there is the real part of a complex one, which we haven't tested and which can change fast with the wavelength. The mean index rises by 0.2872 from 656 to 486 nm, for an Abbe number of 10.6, which doesn't count, since the crystal absorbs at or near those wavelengths.", "Sunlight (AM1.5G) offers 32.3 mA/cm² above the band gap of 1.41 eV, of which a film 500 nm thick on a mirror, with no reflection at its front, absorbs 20.3 by direct transitions. With only the radiative loss of a perfect absorber with that gap, a film's efficiency would be 20.7%.", "Spin–orbit coupling, which is left out, narrows the least direct gap by 0.17 eV, and may move the onsets by as much. The absorption at 589 nm could then be much stronger."]}, "run_times": {"this_property": ["HSE06 single point with band energies (6 atoms, 105 k-points, bands at 10 k-points): 31 s on 16 vCPUs (AMD EPYC).", "r²SCAN+rVV10 single point with independent-particle optics (6 atoms, 96 k-points, 48-point k-mesh for the optics, 65 bands, k·p interpolation between the k-points): 23 s on 4 vCPUs (AMD EPYC).", "r²SCAN+rVV10 single point with independent-particle optics (6 atoms, 96 k-points, 1 k-point for the optics, 10 empty bands): 34 s on 4 vCPUs (Intel Xeon).", "Together these used 12 vCPU-minutes."]}}